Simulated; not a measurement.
{"formula": "Sr2Fe2OSe2F2", "space_group": "I4/mmm", "property": "band gap and magnetic moments under pressure", "method": {"name": "r²SCAN, from cells of slightly less and more volume with the shape and atoms relaxed, at 0 K", "program": "dft", "known_error": "In our tests of r²SCAN on nine mostly stiff crystals without moments, the gap's dE/d ln V was on average 1.0 eV from the measured one and its dE/dP 7 meV per GPa, though a soft crystal's error per GPa can be many times that, and those tests say nothing of a magnet's slopes."}, "notes": ["The remaining notes are on the crystal's structure and ground state.", "r²SCAN can choose the wrong magnetic order, or give one to a crystal that really has none.", "r²SCAN puts the magnetic metals Cr, Fe and Co too low in energy beside many of their compounds, so this crystal's energy above the hull may be too high."], "caution": "Some of these results are doubtful; see the notes after them.", "structure": {"cell": {"a": 4.069, "c": 18.755}, "sites": [["Sr", "4e", 0, 0, 0.1746], ["Fe", "4c", 0, 0.5, 0], ["O", "2a", 0, 0, 0], ["Se", "4e", 0, 0, 0.4042], ["F", "4d", 0, 0.5, 0.25]], "relaxed_in": "r²SCAN", "starting_structure": "a calculated one from the Materials Project"}, "values": {"gap_slope_with_pressure_meV_per_GPa": -6.1, "gap_slope_with_log_volume_eV": 0.42, "least_direct_gap_slope_with_log_volume_eV": 0.42, "log_moment_slope_with_log_volume": 0.1, "hydrostatic_bulk_modulus_GPa": 69.1}, "ground_state": {"method": "r²SCAN", "program": "dft", "energy_above_hull_meV_per_atom": 26, "band_gap_eV": 0.64, "magnetic_order": "antiferromagnetic"}, "notes_on_the_results": {"notes": ["With 2% less and more volume (steps of 0.02 in ln V), and the shape and atoms relaxed, in the same magnetic order, the pressure changes by +1.44 and −1.33 GPa, which is a bulk modulus of 69.1 GPa. Each 1% of volume changes a by 0.17% and c by 0.65%.", "The r²SCAN gap changes by −8 meV when squeezed and by +9 meV when stretched, so dE/d ln V is 0.42 eV and dE/dP is −6.1 meV per GPa.", "The gap stays direct, so the least direct gap has nearly the same slope.", "The integral of the spin density's size, which is 0.83 μB per atom, changes by −0.20% when squeezed and by +0.20% when stretched, so d ln m/d ln V is 0.10.", "A slope of under 1 eV in the volume is within the method's error, so even its sign is unsure.", "The remaining notes are on the crystal's structure and ground state.", "Without a U, the gap in r²SCAN of a compound with moments on an open d shell can be several times too narrow."]}, "run_times": {"this_property": ["r²SCAN relaxation in a fixed cell, 7 runs (36 atoms, 75 k-points, spin-polarised): from 44 s (1 step) to 1.7 min (4 steps) on 16 vCPUs (AMD EPYC), summing to 9.2 min.", "r²SCAN single point with band energies, 3 runs (36 atoms, 75 k-points, spin-polarised): from 49 s (bands at 26 k-points) to 77 s (bands at 53 k-points) on 16 vCPUs (AMD EPYC), summing to 3.0 min.", "Together these used 3.2 vCPU-hours."]}}